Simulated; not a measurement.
{"formula": "NaBr", "space_group": "Fm-3m", "property": "relaxed structure and ground state", "method": {"name": "rev-vdW-DF2", "program": "VASP 6.6.1", "in_general": "The crystal is relaxed with density functional theory in VASP, a plane-wave PAW code, using rev-vdW-DF2, a nonlocal van der Waals functional, with spin. DFT starts from a learned potential's guess (PET-MAD or PET-OMat) where that lies near the starting structure, and from the starting structure too where the guess goes far. A few collinear magnetic orders are tried wherever a moment survives, and the relaxation keeps the starting symmetry unless such an order lowers it. All this is at 0 K, for perfectly ordered crystals, without zero-point energy, spin–orbit coupling or a Hubbard U. VASP gives the energies, forces and stresses, and our own optimiser moves the atoms and the cell, with the stress corrected for the finite cutoff."}, "structure": {"cell": {"a": 5.952}, "sites": [["Na", "4a", 0, 0, 0], ["Br", "4b", 0.5, 0.5, 0.5]], "relaxed_in": "rev-vdW-DF2", "starting_structure": "a measured one from the Crystallography Open Database", "before_relaxation": {"space_group": "Fm-3m", "cell": {"a": 5.974}, "sites": [["Na", "4a", 0, 0, 0], ["Br", "4b", 0.5, 0.5, 0.5]]}}, "values": {"volume_Å3_per_atom": 26.36, "density_g_per_cm3": 3.24, "formation_energy_eV_per_atom": -1.622, "band_gap_eV": 4.07, "least_direct_gap_eV": 4.07, "magnetic_order": "none"}, "measured": ["Measured at 305 K: a = 5.974 Å (Deshpande, Acta Crystallographica, 1961; COD 9007464). The relaxed volume is 1.1% smaller."], "notes_on_the_results": {"notes": ["Relaxed NaBr: space group Fm-3m, 2 atoms in the primitive cell, 26.36 Å³ per atom, 3.24 g/cm³", "Neighbours: Na has 6 Br at 2.98 Å [NaBr₆ octahedron]. Br has 6 Na at 2.98 Å.", "Formation energy: −1.622 eV per atom, from bcc Na (space group Im-3m) and solid Br₂ (space group Cmce).", "Magnetism: no moments survive from a start with parallel spins.", "Band gap (rev-vdW-DF2): 4.07 eV, direct, at Γ."]}, "run_times": {"this_calculation": ["VASP, rev-vdW-DF2 single point, 2 runs (2 atoms): 7 s (7×7×7 k-mesh) and 8 s (5×5×5 k-mesh, spin-polarised, light settings) on 16 vCPUs (AMD EPYC).", "The learned potential PET-OMat, finite-difference Hessian to precondition DFT's relaxation (2 atoms): 10 s on 4 vCPUs (AMD EPYC).", "VASP, rev-vdW-DF2 relaxation (2 atoms, 5×5×5 k-mesh, 3 steps): 19 s on 16 vCPUs (AMD EPYC).", "VASP, rev-vdW-DF2 single point with band energies (2 atoms, 6×6×6 k-mesh, bands at 47 k-points): 21 s on 16 vCPUs (AMD EPYC).", "Together these used 15 vCPU-minutes."]}}